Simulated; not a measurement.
{"formula": "TlIrBr6", "space_group": "C2/m", "property": "effective masses", "method": {"name": "r²SCAN+rVV10 without spin–orbit coupling or phonons, as the bare bands' conductivity masses, averaged over each edge's carriers at 300 K", "program": "The DFT code and BoltzTraP2 26.3.1"}, "notes": ["A carrier's mass is the harmonic mean over directions.", "The distance to the next band is the least at one k-point, among the states within 0.1 eV of the edge.", "Spin–orbit coupling on its heavy atoms can change the masses markedly.", "Coordinates of k are in the reciprocal axes of the conventional cell."], "caution": "Some of these results are doubtful; see the notes after them.", "values": {"electron_mass_mₑ": 1.9, "electron_masses_by_direction_mₑ": {"at 11° from c": 1.1, "along b": 1.9, "at 11° from the normal to the bc plane": 9.6}, "electron_density_of_states_mass_mₑ": 2.9, "effective_density_of_conduction_states_at_300_K_per_cm3": 1.3e+20, "conduction_bottom_at": "near k = (0.83, 0, −0.53)", "distance_to_the_next_conduction_band_eV": 1.1, "hole_mass_mₑ": 1.7, "hole_masses_by_direction_mₑ": {"at 11° from [10−1]": 1.0, "along b": 1.7, "at 2° from [101]": 7.5}, "hole_density_of_states_mass_mₑ": 2.2, "effective_density_of_valence_states_at_300_K_per_cm3": 8.2e+19, "valence_top_at": "zone-boundary point k = (0, 1, 0)", "distance_to_the_next_valence_band_eV": 0.18}, "structure": {"cell": {"a": 8.193, "b": 9.98, "c": 7.038, "beta": 112.67}, "sites": [["Tl", "2a", 0, 0, 0], ["Ir", "2c", 0, 0, 0.5], ["Br", "4i", 0.2649, 0, 0.4105], ["Br", "8j", 0.1264, 0.1726, 0.7711]], "relaxed_in": "r²SCAN+rVV10", "starting_structure": "a calculated one from the Alexandria database"}, "ground_state": {"method": "r²SCAN+rVV10", "program": "dft", "energy_above_hull_meV_per_atom": 53, "magnetic_order": "none"}, "notes_on_the_results": {"notes": ["The gap of these bands, 0.74 eV, is well under HSE06's with spin–orbit coupling, 1.48, so their edges may be other states than the real ones, or have other shapes.", "The remaining notes are on the crystal's structure and ground state.", "In our tests on compounds of Rh, Ir, Pd, Pt or Au with oxygen or a halogen, so narrow a gap in r²SCAN+rVV10 was typically 45 to 65% narrower than HSE06's, which may itself be too wide."], "on_the_method": {"known_error": "These bands' gap is far from HSE06's, which our tests don't cover, and a light band's mass can then be off by a factor of two or more."}}, "run_times": {"this_property": ["r²SCAN+rVV10 single point with band energies, 5 runs (8 atoms, 100 k-points): from 8 s (bands at 282 k-points) to 15 s (bands at 63 k-points) on 16 vCPUs, summing to 57 s.", "r²SCAN+rVV10 single point with band energies (8 atoms, 100 k-points, bands at 1 k-point): 9 s on 4 vCPUs (AMD EPYC).", "BoltzTraP2, band interpolation and Boltzmann transport (8 atoms, 3 bands, 567 irreducible k-points): 4 s on 4 vCPUs (Intel Xeon).", "Together these used 16 vCPU-minutes."]}}